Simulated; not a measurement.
{"formula": "CsPuP2S7", "space_group": "P2_1/c", "property": "orbital make-up of the electronic states", "method": {"name": "r²SCAN+rVV10, with Löwdin's projections of the states", "program": "our DFT code", "known_error": "In our tests on 61 crystals, our DFT code and VASP agreed within 0.05 eV on a centre and 1 point on a share nine times in ten, but another choice of orbitals often changes a share by 10 to 60% of itself, and typically moves a centre by 0.1 eV, or by 0.3 for an early metal's d and 0.7 for a metal's p."}, "notes": ["Our DFT code projects the states on free atoms' orbitals, made orthogonal by Löwdin's method, and our own script averages over energy, so counts and shares are approximate.", "A shell's centre is the mean energy of the middle 80% of its filled states, over all its element's atoms, and its marks are the means around their 10% and 90% points. Its count includes its share of the bonds, so a formally empty shell has one too.", "Energies are from the valence-band top, and states are counted down to −12 eV, or −17 for Cs 5p, Pu 6d, P 3p and S 3p. A shell may have gaps between its marks, so its centre is a mean and needn't be a level. Weight in a distant band can pull a mark far out, and the centre too.", "In reality the 5f states of Pu are much changed by spin–orbit coupling and by correlation, which are left out, so their figures are only a rough guide.", "The shares of the highest filled and the lowest empty state are means over any states that are degenerate with them. Those within 0.3 eV can differ, since a flatter band nearby can outweigh that state.", "The rest of the states lies in shells that aren't named, such as most elements' outer s, or in no orbital, as between the atoms. Most metals' empty p shells aren't projected on, so their neighbours' counts and shares take in part of that weight.", "The empty d shell of Cs isn't projected on, so the other atoms' shares take in part of that weight.", "The d shell of Pu is wide enough to take in part of the neighbours' states, so its weight in the filled states can be too high.", "These states are calculated without spin–orbit coupling, which would split Cs 5p.", "The remaining notes are on the crystal's structure and ground state.", "A partly filled 5f shell has several states in r²SCAN, and a calculation can end in one that is up to 0.1 eV per atom above the lowest, with another gap and another ranking of the magnetic orders.", "r²SCAN puts the filled 5f levels of plutonium too high and the empty ones too low, so the real gap may be much wider than r²SCAN's.", "With spin–orbit coupling a gap in r²SCAN+rVV10 is usually too narrow, so it needn't be nearer the real one than the gap without.", "r²SCAN+rVV10 can choose the wrong magnetic order, or give one to a crystal that really has none."], "caution": "The crystal's structure or ground state is in some doubt; see the notes after the results.", "values": {"filled_shells": {"Cs 5p": {"electrons_per_atom": 6.0, "centre_eV": -8.29, "lower_mark_eV": -8.6, "upper_mark_eV": -7.7}, "Pu 6d": {"electrons_per_atom": 2.0, "centre_eV": null, "lower_mark_eV": null, "upper_mark_eV": -1.8}, "Pu 5f": {"electrons_per_atom": 5.3, "centre_eV": -0.65, "lower_mark_eV": -1.9, "upper_mark_eV": 0.0}, "P 3p": {"electrons_per_atom": 2.8, "centre_eV": null, "lower_mark_eV": null, "upper_mark_eV": -4.8}, "S 3p": {"electrons_per_atom": 4.5, "centre_eV": -3.13, "lower_mark_eV": -6.7, "upper_mark_eV": -1.5}}, "shares_within_0.3_eV_of_the_valence_band_top_percent": {"Pu 5f": 91, "S 3p": 7, "Pu 6d": 1, "the rest": 1}, "shares_within_0.3_eV_of_the_conduction_band_bottom_percent": {"Pu 5f": 88, "S 3p": 7, "Pu 6d": 3, "the rest": 2}, "shares_of_the_highest_filled_state_percent": {"Pu 5f": 89, "S 3p": 8, "Pu 6d": 1, "the rest": 1}, "shares_of_the_lowest_empty_state_percent": {"Pu 5f": 91, "S 3p": 4, "Pu 6d": 2, "the rest": 2}, "other_spins_edge_below_the_valence_band_top_eV": 1.07, "other_spins_edge_above_the_conduction_band_bottom_eV": 1.03, "top_and_bottom_have_opposite_spins": false}, "structure": {"cell": {"a": 10.141, "b": 12.497, "c": 9.018, "beta": 91.17}, "sites": [["Cs", "4e", 0.0978, 0.1997, 0.1351], ["Pu", "4e", 0.3654, 0.6405, 0.6057], ["P", "4e", 0.2409, 0.6037, 0.9749], ["P", "4e", 0.3208, 0.0357, 0.8005], ["S", "4e", 0.1454, 0.5617, 0.786], ["S", "4e", 0.1543, 0.7071, 0.1127], ["S", "4e", 0.1768, 0.5258, 0.4252], ["S", "4e", 0.2602, 0.0509, 0.5736], ["S", "4e", 0.3577, 0.1906, 0.8537], ["S", "4e", 0.4185, 0.6671, 0.9252], ["S", "4e", 0.4835, 0.5581, 0.3213]], "relaxed_in": "r²SCAN+rVV10", "starting_structure": "a measured one from the Crystallography Open Database"}, "ground_state": {"method": "r²SCAN+rVV10", "program": "our DFT code", "energy_above_hull_meV_per_atom": 0, "magnetic_order": "ferromagnetic", "kind_of_order_is_decided_in_this_method": false}, "notes_on_the_results": {"notes": ["Part of Pu 6d lies far down, among the s bands, which pull its lower mark down to −14.0 eV, and can pull its centre too, which comes out at −5.20 eV, so neither is given as a value.", "Part of P 3p lies far down, among the s bands, which pull its lower mark down to −13.8 eV, and can pull its centre too, which comes out at −8.36 eV, so neither is given as a value.", "The highest energy at which Cs 5p holds most of the states is −7.87 eV, with no empty range between that and the next filled states.", "The remaining notes are on the crystal's structure and ground state.", "The ground state's moments on plutonium are the spins alone, without the orbital moments that spin–orbit coupling brings. The real moments on plutonium, and their order, may be quite different, or they may vanish.", "The magnetic order is undecided, since the lowest states are too close to rank with confidence.", "The ground state's band edges weren't searched for again with spin–orbit coupling, so its gap with that may be too wide."]}, "run_times": {"this_property": ["Our DFT code, r²SCAN+rVV10 single point with density of states (44 atoms, 36 k-points, 180-point k-mesh for the density of states, spin-polarised): 18 min on 16 vCPUs (AMD EPYC)."]}}